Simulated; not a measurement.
{"series": "Substitutional Al at the perfect screw dislocation (glide set) in diamond-cubic elements", "what_changes": "the host", "about": "These values are gathered from the members' own records, and the series may have further members that aren't given here. A pair of members is compared in the methods that have both. The methods disagree on it if two put it in opposite orders, each by more than any stated margin, and it's otherwise too close to tell if one is within that margin. Signs are counted likewise. A percentage is null where the mean size is within the margin. Agreement between methods doesn't show that they're right.", "quantities": [{"quantity": "the binding energy at the best place found, with the Fermi level at mid-gap unless a note says otherwise, in eV (positive for attraction)", "methods_and_checks": ["Plane-wave PAW DFT, on periodic arrays of dislocations 1 to 4 nm apart. r²SCAN relaxed the structures, and the other methods are single points. This kind of calculation missed its small check against measurements. In Si, r²SCAN binds neutral O 44% and neutral B 90% more strongly than measured, and neutral Au 53% more weakly, though measurements average over sites. A weaker check of sites, mostly against images of nitride alloys, passed with 9 of 10: in eight cases in GaN, AlN and diamond (four from one experiment) r²SCAN puts the solute on the observed side of the core, as its size alone would, and in GaN it picks the dislocation that gathers more Al, but not the one that gathers more Mg. Binding energies in other hosts, and the charge levels, are unchecked."], "members": [{"member": "Si", "note": "Its charge is −1 at the core and −1 in the perfect crystal.", "r²SCAN": 0.36, "HSE06": 0.36, "dielectric-dependent r²SCAN hybrid": 0.36}, {"member": "Ge", "note": "Its charge is −1 at the core and −1 in the perfect crystal. Its Fermi level is 48% of the way up the gap. In r²SCAN the clean cell would itself take up charge at that Fermi level, so the neutral line isn't the true reference there. Its record lists other doubts.", "r²SCAN": 0.21, "HSE06": 0.22, "dielectric-dependent r²SCAN hybrid": 0.22}], "agreement": {"margin": 0.03, "all methods": {"on_each_member's_sign": {"agree": 2, "disagree": 0}, "on_each_pair's_order": {"agree": 1, "disagree": 0}}, "HSE06 against r²SCAN": {"on_each_member's_sign": {"agree": 2, "disagree": 0}, "on_each_pair's_order": {"agree": 1, "disagree": 0}, "mean_difference": 0.005, "mean_absolute_difference_as_percent_of_the_mean_size": 1.8, "mean_absolute_difference_in_changes_between_members_as_percent_of_their_mean_size": 6.7}, "dielectric-dependent r²SCAN hybrid against r²SCAN": {"on_each_member's_sign": {"agree": 2, "disagree": 0}, "on_each_pair's_order": {"agree": 1, "disagree": 0}, "mean_difference": 0.005, "mean_absolute_difference_as_percent_of_the_mean_size": 1.8, "mean_absolute_difference_in_changes_between_members_as_percent_of_their_mean_size": 6.7}}}]}